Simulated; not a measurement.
{"formula": "K3CeNp2S6", "space_group": "C2/m", "property": "electric field gradients and quadrupole couplings", "method": {"name": "r²SCAN+rVV10", "program": "dft", "known_error": "In our tests on 74 crystals, none a known magnet or with a U, 83 quadrupole couplings lay typically 10% from the measured ones, but small ones can be far off, and in four salts with nearly degenerate d orbitals Fe's Mössbauer splittings were mostly 1.6 to 3 times too large."}, "notes": ["The gradients are for atoms at rest. Vzz is the tensor's principal value of largest size. A coupling is the size of eQVzz/h, for the isotope's tabulated quadrupole moment Q (Stone, IAEA, INDC(NDS)-0833, 2021). A site's number counts its element's sites in the structure's order.", "Spin–orbit coupling is left out, which can move the gradients at and beside Ce and Np. In our tests it moved some heavy elements' by next to nothing, and Bi's in Bi₂Se₃ by over half.", "The gradients are those of the magnetic state, whose order, uneven filling of the orbitals or slight distortion can give a site a gradient or an asymmetry that the structure's symmetry forbids. Where it makes a site's atoms differ, the largest is given. An NQR line leaves out the hyperfine field of that order, which would split it.", "The remaining notes are on the crystal's structure and ground state.", "r²SCAN leaves the 4f electron of trivalent Ce at the Fermi level, which can make an insulator a metal. A partly filled 4f shell has several states in r²SCAN, and a calculation can end in one that is up to 0.1 eV per atom above the lowest.", "A partly filled 5f shell has several states in r²SCAN, and a calculation can end in one that is up to 0.1 eV per atom above the lowest, with another gap and another ranking of the magnetic orders.", "The ground state's moments on neptunium are the spins alone, without the orbital moments that spin–orbit coupling brings. The real moments on neptunium, and their order, may be quite different, or they may vanish.", "r²SCAN puts the filled 5f levels of neptunium too high and the empty ones too low, so the real gap may be much wider than r²SCAN's.", "r²SCAN+rVV10 can choose the wrong magnetic order, or give one to a crystal that really has none."], "caution": "The crystal's structure or ground state is in some doubt; see the notes after the results.", "values": {"sites": {"K1": {"Vzz_1e21_V_per_m2": -1.42, "asymmetry": 0.07, "Vzz_axis": "at 42° to its shortest bond (to S)", "isotope": "39K", "quadrupole_coupling_size_MHz": 2.06, "highest_NQR_line_MHz": 1.03}, "K2": {"Vzz_1e21_V_per_m2": -1.4, "asymmetry": 0.05, "Vzz_axis": "at 47° to its shortest bond (to S)", "isotope": "39K", "quadrupole_coupling_size_MHz": 2.03, "highest_NQR_line_MHz": 1.02}, "Ce": {"Vzz_1e21_V_per_m2": null}, "Np": {"Vzz_1e21_V_per_m2": null}, "S1": {"Vzz_1e21_V_per_m2": 0.69, "asymmetry": 0.76, "isotope": "33S", "quadrupole_coupling_size_MHz": 1.16, "highest_NQR_line_MHz": 0.634}, "S2": {"Vzz_1e21_V_per_m2": 0.69, "asymmetry": 0.64, "isotope": "33S", "quadrupole_coupling_size_MHz": 1.16, "highest_NQR_line_MHz": 0.618}}}, "structure": {"cell": {"a": 7.228, "b": 12.524, "c": 7.636, "beta": 108.4}, "sites": [["K", "2a", 0, 0, 0], ["K", "4g", 0, 0.3343, 0], ["Ce", "2d", 0, 0.5, 0.5], ["Np", "4h", 0, 0.1669, 0.5], ["S", "4i", 0.2324, 0, 0.708], ["S", "8j", 0.2379, 0.3315, 0.7084]], "relaxed_in": "r²SCAN+rVV10", "starting_structure": "a calculated one from the Alexandria database"}, "ground_state": {"method": "r²SCAN+rVV10", "program": "dft", "energy_above_hull_meV_per_atom": 0, "magnetic_order": "ferromagnetic", "kind_of_order_is_decided_in_this_method": false}, "notes_on_the_results": {"notes": ["In 10²¹ V/m², Vzz comes out as +4.69 (asymmetry 0.02) at Ce and +16.4 (asymmetry 0.02) at Np. That isn't given as a value, since the f shell may be partly filled, and this calculation can't be relied on for which of its orbitals are filled.", "The remaining notes are on the crystal's structure and ground state.", "The magnetic order is undecided, since an order that lay near or below parallel spins in rougher runs has no final run on this structure."]}, "run_times": {"this_property": ["r²SCAN+rVV10 single point with electric field gradients (24 atoms, 72 k-points, spin-polarised): 44 min on 16 vCPUs (Intel Xeon)."]}}